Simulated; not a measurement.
{"formula": "Gd2H4Te", "space_group": "R-3m", "property": "refractive index and optical absorption", "method": {"name": "r²SCAN by independent particles, moved to HSE06's gap, without excitons, local fields, phonons or spin–orbit coupling", "program": "dft", "known_error": "We have no test on magnets, and in our tests on 54 other crystals with direct gaps over 1.2 eV, it missed the refractive index measured below the gap by 3% on average."}, "notes": ["In a magnet one shift for all transitions is crude, and those within an ion's own shell, which colour many such crystals, are missing. If p, d or f levels of Te form a band edge, spin–orbit coupling mixes them, which can brighten a weak or forbidden transition, though not one that parity forbids. r²SCAN misplaces the f levels of Gd, so the transitions from or to them are unreliable.", "Spin–orbit coupling, which is left out, narrows the band gap by an estimated 0.08 eV, and may move the onsets by as much.", "The onsets share the error of HSE06's gap. In our tests on 150 semiconductors to which it gave 1 to 4 eV, HSE06 missed the measured gap by 0.3 eV on average, and was up to about 1 eV too narrow in ionic ones.", "The remaining notes are on the crystal's structure and ground state.", "The gap in r²SCAN is typically 20 to 30% too narrow, by our tests.", "r²SCAN can choose the wrong magnetic order, or give one to a crystal that really has none."], "caution": "Some of these results are doubtful; see the notes after them.", "structure": {"cell": {"a": 3.891, "c": 22.883}, "sites": [["Gd", "6c", 0, 0, 0.2369], ["H", "6c", 0, 0, 0.1379], ["H", "6c", 0, 0, 0.4358], ["Te", "3a", 0, 0, 0]], "relaxed_in": "r²SCAN", "starting_structure": "a guess, made by putting other elements into a structure that a learned potential had relaxed, and scaling its cell"}, "values": {"refractive_index_at_long_wavelengths": 2.81, "electronic_permittivity": 7.88, "refractive_index_at_589_nm": 3.17, "birefringence_at_long_wavelengths": 0.036, "birefringence_at_589_nm": 0.005, "abbe_number": null, "onset_of_direct_absorption_at_1_per_μm_eV": 2.42, "onset_above_band_gap_eV": 0.46, "onset_of_direct_absorption_at_10_per_μm_eV": 2.54, "direct_absorption_at_589_nm_per_μm": 0, "efficiency_of_an_ideal_solar_cell_0.5_μm_thick_by_direct_absorption_percent": 11.6}, "ground_state": {"method": "r²SCAN", "program": "dft", "energy_above_hull_meV_per_atom": 15, "magnetic_order": "antiferromagnetic"}, "notes_on_the_results": {"notes": ["Every transition is moved up by 0.42 eV, which makes the least direct gap 2.30 eV, as in HSE06. The band gap in HSE06 is 1.96 eV, and without phonons nothing is absorbed between the two.", "The transition across r²SCAN's least direct gap is weak: its Kane energy 2|p|²/m is 0.13 eV, as a mean over polarisations (0.18 across c and 0.02 along c). The first transition at that point whose mean Kane energy is 1 eV or more lies 1.01 eV higher.", "The polarisations' onsets lie close together: their spread, from where one reaches 1 per μm to where all do, is 0.03 eV.", "Up to 9 eV, the mean ε₂, smoothed by 0.1 eV, has peaks of 11 at 4.5 eV and 11 at 5.8 eV.", "The mean index rises by 0.5309 from 656 to 486 nm, for an Abbe number of 4.1, which doesn't count, since the crystal absorbs at or near those wavelengths.", "Sunlight (AM1.5G) offers 15.5 mA/cm² above the band gap of 1.96 eV, of which a film 500 nm thick on a mirror, with no reflection at its front, absorbs 7.7 by direct transitions. With only the radiative loss of a perfect absorber with that gap, a film's efficiency would be 11.6%. With so indirect a gap a real film also absorbs with a phonon's help, as silicon does, and could be far more efficient.", "The order of its spins splits polarisations that the given structure makes alike, so the spread of the onsets is unsure, and the birefringence may owe something to that order."]}, "run_times": {"this_property": ["HSE06 single point with band energies (14 atoms, 36 k-points, bands at 7 k-points, spin-polarised): 49 s on 16 vCPUs (Intel Xeon).", "PBEsol+U single point (14 atoms, 15 k-points, spin-polarised): 9 s on 4 vCPUs (Intel Xeon).", "HSE06 single point (14 atoms, 36 k-points, spin-polarised): 31 s on 16 vCPUs (Intel Xeon).", "r²SCAN single point with independent-particle optics (14 atoms, 200 k-points, 147 bands, k·p interpolation between the k-points, spin-polarised): 80 s on 16 vCPUs (Intel Xeon).", "r²SCAN single point with independent-particle optics (14 atoms, 200 k-points, 1 k-point for the optics, 69 empty bands, spin-polarised): 46 s on 16 vCPUs (Intel Xeon).", "Together these used 56 vCPU-minutes."]}}